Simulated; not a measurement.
{"material": "amorphous Al₀.₅Ti₀.₅O₁.₅N₀.₁₇ on GaN", "family": "amorphous insulators on GaN and silicon carbide", "design": {"channel": "GaN", "host": "Al", "guest": "Ti", "share": 0.5, "nitrogen": 0.1}, "what": "one periodic stack of amorphous Al₀.₅Ti₀.₅O₁.₅N₀.₁₇ and GaN(0001), with two interfaces", "formula": "Al22Ga120Ti22H18N128O74", "method": "Quenched from the melt with the learned potential PET-MAD, and partly relaxed in r²SCAN with the channel's inner planes held. The barriers use this stack's line-up, HSE06 edges for the channel, and dielectric-dependent PBE0 edges for the vibrating glass. The channel is two mirrored halves, whose backs are capped with hydrogen and face each other across a gap.", "check_against_measurements": {"summary": "Barriers for holes were compared with 18 photoemission values from three groups, mostly of simple oxides on GaN. A change of insulator within one group's values was 0.63 eV off, against 1.03 eV for predicting no change, but among the metal oxides alone it was hardly better than predicting no change. Barriers for electrons failed the same check (1.6 eV off, no better than no change), and oxynitrides, the interface's own dipole and the other properties are unchecked.", "properties": {"barrier for holes": {"bar": "missed, with an error in a change of 0.63 eV, where 0.5 was allowed and predicting no change gives 1.03", "least_change_taken_as_resolved": "0.65 eV"}}, "failed": {"barrier for electrons": "an error in a change of 1.63 eV, against a bar of 0.50 and 1.60 for predicting no change"}}, "known_limit": "Against 12 measured cases on GaN and SiC, ten of this method's conduction edges were within about 0.8 eV, as often high as low. MgO's was about 3 eV too low, and that of an oxide of Al and Ti 1.5 eV too high. So a change in the barrier for electrons between insulators was no better than predicting none.", "caveats": ["By our own rule, a cell is partly crystallised if its cations' strongest Bragg peak is over half a perfect crystal's. Glassy ones have 0.15 to 0.4 of it, and some lie between.", "The hybrid's gaps of these glasses can miss those of real films by about 2 eV either way. Silica's is 9.9 eV against a measured 8.9 (Afanas'ev and Stesmans, 2000), and MgO's barriers on GaN are 2.3 eV for holes and 0.1 for electrons, against a measured 1.2 and 2.8 (Supardan and colleagues, 2019)."], "why_null": "On GaN, this method put the conduction edge about 3 eV too low for MgO, and 1.5 eV too high for an oxide of Al and Ti, so it gives no barrier for electrons for insulators like those.", "against_photoemission": "This very pair wasn't compared. In the check's Al₀.₆₄Ti₀.₃₆O₁.₆₈ on GaN, the insulator's conduction edge over the channel's valence edge is 1.55 eV above one group's measured value, and the barrier for holes is 0.66 eV above one group's measured value. Nitrogen moves the valence edge, and this design may miss by another amount.", "quench_ps": 13.8, "partly_crystallised": false, "strongest_bragg_peak_of_the_cations": 0.266, "barriers_ev": {"electrons": null, "holes": 0.837}, "r2scan_gap_at_one_k_point_ev": 2.04, "largest_force_left_ev_angstrom": 0.367, "structure_from_learned_potential": {"lattice_angstrom": [[9.567, 5.524, 0.0], [-9.567, 5.524, 0.0], [0.0, 0.0, 45.273]], "sites_fractional": [["Ga", 0.0012, 0.5006, 0.617], ["Ga", 0.172, 0.8312, 0.6224], ["Ga", 0.9992, 0.9932, 0.6219], ["Ga", 0.1624, 0.3248, 0.6177], ["Ga", 0.3314, 0.6608, 0.6204], ["Ga", 0.3321, 0.1645, 0.618], ["Ga", 0.5021, 0.5038, 0.6207], ["Ga", 0.6728, 0.8362, 0.6176], ["Ga", 0.5022, 0.0008, 0.6183], ["Ga", 0.6641, 0.3298, 0.6176], ["Ga", 0.8329, 0.6617, 0.6186], ["Ga", 0.8294, 0.1664, 0.6237], ["N", 0.1699, 0.6672, 0.6054], ["N", 0.3326, 0.9968, 0.6051], ["N", 0.1642, 0.1598, 0.6045], ["N", 0.3314, 0.4944, 0.6059], ["N", 0.4998, 0.8299, 0.6068], ["N", 0.4988, 0.3352, 0.606], ["N", 0.6687, 0.666, 0.6046], ["N", 0.8395, 0.0066, 0.6062], ["N", 0.6685, 0.1655, 0.6046], ["N", 0.832, 0.4966, 0.6043], ["N", 0.0026, 0.8272, 0.6068], ["N", 0.9972, 0.3312, 0.6059], ["Ga", 0.1676, 0.6678, 0.5624], ["Ga", 0.3326, 0.999, 0.5624], ["Ga", 0.1659, 0.1651, 0.5621], ["Ga", 0.3333, 0.4993, 0.5626], ["Ga", 0.4998, 0.8327, 0.5627], ["Ga", 0.4996, 0.334, 0.5625], ["Ga", 0.6669, 0.6662, 0.562], ["Ga", 0.8357, 0.0026, 0.5631], ["Ga", 0.6679, 0.1665, 0.5621], ["Ga", 0.8331, 0.4999, 0.5616], ["Ga", 0.0011, 0.8331, 0.5632], ["Ga", 0.9986, 0.332, 0.5626], ["N", 0.0, 0.5, 0.5482], ["N", 0.1667, 0.8333, 0.5482], ["N", 0.0, 0.0, 0.5482], ["N", 0.1667, 0.3333, 0.5482], ["N", 0.3333, 0.6667, 0.5482], ["N", 0.3333, 0.1667, 0.5482], ["N", 0.5, 0.5, 0.5482], ["N", 0.6667, 0.8333, 0.5482], ["N", 0.5, 0.0, 0.5482], ["N", 0.6667, 0.3333, 0.5482], ["N", 0.8333, 0.6667, 0.5482], ["N", 0.8333, 0.1667, 0.5482], ["Ga", 0.0, 0.5, 0.505], ["Ga", 0.1667, 0.8333, 0.505], ["Ga", 0.0, 0.0, 0.505], ["Ga", 0.1667, 0.3333, 0.505], ["Ga", 0.3333, 0.6667, 0.505], ["Ga", 0.3333, 0.1667, 0.505], ["Ga", 0.5, 0.5, 0.505], ["Ga", 0.6667, 0.8333, 0.505], ["Ga", 0.5, 0.0, 0.505], ["Ga", 0.6667, 0.3333, 0.505], ["Ga", 0.8333, 0.6667, 0.505], ["Ga", 0.8333, 0.1667, 0.505], ["N", 0.1667, 0.6667, 0.4909], ["N", 0.3333, 1.0, 0.4909], ["N", 0.1667, 0.1667, 0.4909], ["N", 0.3333, 0.5, 0.4909], ["N", 0.5, 0.8333, 0.4909], ["N", 0.5, 0.3333, 0.4909], ["N", 0.6667, 0.6667, 0.4909], ["N", 0.8333, 1.0, 0.4909], ["N", 0.6667, 0.1667, 0.4909], ["N", 0.8333, 0.5, 0.4909], ["N", 0.0, 0.8333, 0.4909], ["N", 1.0, 0.3333, 0.4909], ["Ga", 0.1667, 0.6667, 0.4476], ["Ga", 0.3333, 1.0, 0.4476], ["Ga", 0.1667, 0.1667, 0.4476], ["Ga", 0.3333, 0.5, 0.4476], ["Ga", 0.5, 0.8333, 0.4476], ["Ga", 0.5, 0.3333, 0.4476], ["Ga", 0.6667, 0.6667, 0.4476], ["Ga", 0.8333, 1.0, 0.4476], ["Ga", 0.6667, 0.1667, 0.4476], ["Ga", 0.8333, 0.5, 0.4476], ["Ga", 0.0, 0.8333, 0.4476], ["Ga", 1.0, 0.3333, 0.4476], ["N", 0.0, 0.5, 0.4335], ["N", 0.1667, 0.8333, 0.4335], ["N", 0.0, 0.0, 0.4335], ["N", 0.1667, 0.3333, 0.4335], ["N", 0.3333, 0.6667, 0.4335], ["N", 0.3333, 0.1667, 0.4335], ["N", 0.5, 0.5, 0.4335], ["N", 0.6667, 0.8333, 0.4335], ["N", 0.5, 0.0, 0.4335], ["N", 0.6667, 0.3333, 0.4335], ["N", 0.8333, 0.6667, 0.4335], ["N", 0.8333, 0.1667, 0.4335], ["Ga", 0.0, 0.5, 0.3903], ["Ga", 0.1667, 0.8333, 0.3903], ["Ga", 0.0, 0.0, 0.3903], ["Ga", 0.1667, 0.3333, 0.3903], ["Ga", 0.3333, 0.6667, 0.3903], ["Ga", 0.3333, 0.1667, 0.3903], ["Ga", 0.5, 0.5, 0.3903], ["Ga", 0.6667, 0.8333, 0.3903], ["Ga", 0.5, 0.0, 0.3903], ["Ga", 0.6667, 0.3333, 0.3903], ["Ga", 0.8333, 0.6667, 0.3903], ["Ga", 0.8333, 0.1667, 0.3903], ["N", 0.1667, 0.6667, 0.3761], ["N", 0.3333, 1.0, 0.3761], ["N", 0.1667, 0.1667, 0.3761], ["N", 0.3333, 0.5, 0.3761], ["N", 0.5, 0.8333, 0.3761], ["N", 0.5, 0.3333, 0.3761], ["N", 0.6667, 0.6667, 0.3761], ["N", 0.8333, 1.0, 0.3761], ["N", 0.6667, 0.1667, 0.3761], ["N", 0.8333, 0.5, 0.3761], ["N", 0.0, 0.8333, 0.3761], ["N", 1.0, 0.3333, 0.3761], ["H", 0.3333, 1.0, 0.3536], ["H", 0.1667, 0.1667, 0.3536], ["H", 0.3333, 0.5, 0.3536], ["H", 0.5, 0.8333, 0.3536], ["H", 0.6667, 0.6667, 0.3536], ["H", 0.6667, 0.1667, 0.3536], ["H", 0.8333, 0.5, 0.3536], ["H", 0.0, 0.8333, 0.3536], ["H", 1.0, 0.3333, 0.3536], ["Ga", 0.0042, 0.5122, 0.9999], ["Ga", 0.162, 0.8394, 0.0013], ["Ga", 0.0031, 0.011, 0.9996], ["Ga", 0.1711, 0.3442, 0.0044], ["Ga", 0.3347, 0.6747, 0.0017], ["Ga", 0.3329, 0.1669, 0.9998], ["Ga", 0.498, 0.5091, 0.0008], ["Ga", 0.6718, 0.8427, 0.9971], ["Ga", 0.4985, 0.0048, 0.9983], ["Ga", 0.6724, 0.3394, 0.9978], ["Ga", 0.8313, 0.6711, 0.999], ["Ga", 0.8314, 0.1721, 0.0007], ["N", 0.1675, 0.6753, 0.015], ["N", 0.3309, 0.0023, 0.0147], ["N", 0.1693, 0.1722, 0.0149], ["N", 0.3362, 0.511, 0.0168], ["N", 0.5048, 0.8408, 0.013], ["N", 0.5016, 0.3385, 0.0115], ["N", 0.6674, 0.6739, 0.0141], ["N", 0.8364, 0.0081, 0.0139], ["N", 0.6651, 0.1713, 0.0139], ["N", 0.8351, 0.5068, 0.0138], ["N", 0.996, 0.8412, 0.0139], ["N", 0.9996, 0.3411, 0.0139], ["Ga", 0.1666, 0.6674, 0.0578], ["Ga", 0.3334, 0.0001, 0.0574], ["Ga", 0.1669, 0.1661, 0.0577], ["Ga", 0.3347, 0.502, 0.0588], ["Ga", 0.5018, 0.8349, 0.0565], ["Ga", 0.5007, 0.334, 0.0563], ["Ga", 0.6674, 0.6684, 0.0569], ["Ga", 0.8335, 0.0004, 0.057], ["Ga", 0.666, 0.1671, 0.0569], ["Ga", 0.8333, 0.5009, 0.0569], ["Ga", 0.999, 0.8341, 0.0572], ["Ga", 0.9991, 0.3343, 0.0575], ["N", 0.0, 0.5, 0.0715], ["N", 0.1667, 0.8333, 0.0715], ["N", 0.0, 0.0, 0.0715], ["N", 0.1667, 0.3333, 0.0715], ["N", 0.3333, 0.6667, 0.0715], ["N", 0.3333, 0.1667, 0.0715], ["N", 0.5, 0.5, 0.0715], ["N", 0.6667, 0.8333, 0.0715], ["N", 0.5, 0.0, 0.0715], ["N", 0.6667, 0.3333, 0.0715], ["N", 0.8333, 0.6667, 0.0715], ["N", 0.8333, 0.1667, 0.0715], ["Ga", 0.0, 0.5, 0.1147], ["Ga", 0.1667, 0.8333, 0.1147], ["Ga", 0.0, 0.0, 0.1147], ["Ga", 0.1667, 0.3333, 0.1147], ["Ga", 0.3333, 0.6667, 0.1147], ["Ga", 0.3333, 0.1667, 0.1147], ["Ga", 0.5, 0.5, 0.1147], ["Ga", 0.6667, 0.8333, 0.1147], ["Ga", 0.5, 0.0, 0.1147], ["Ga", 0.6667, 0.3333, 0.1147], ["Ga", 0.8333, 0.6667, 0.1147], ["Ga", 0.8333, 0.1667, 0.1147], ["N", 0.1667, 0.6667, 0.1289], ["N", 0.3333, 1.0, 0.1289], ["N", 0.1667, 0.1667, 0.1289], ["N", 0.3333, 0.5, 0.1289], ["N", 0.5, 0.8333, 0.1289], ["N", 0.5, 0.3333, 0.1289], ["N", 0.6667, 0.6667, 0.1289], ["N", 0.8333, 1.0, 0.1289], ["N", 0.6667, 0.1667, 0.1289], ["N", 0.8333, 0.5, 0.1289], ["N", 0.0, 0.8333, 0.1289], ["N", 1.0, 0.3333, 0.1289], ["Ga", 0.1667, 0.6667, 0.1721], ["Ga", 0.3333, 1.0, 0.1721], ["Ga", 0.1667, 0.1667, 0.1721], ["Ga", 0.3333, 0.5, 0.1721], ["Ga", 0.5, 0.8333, 0.1721], ["Ga", 0.5, 0.3333, 0.1721], ["Ga", 0.6667, 0.6667, 0.1721], ["Ga", 0.8333, 1.0, 0.1721], ["Ga", 0.6667, 0.1667, 0.1721], ["Ga", 0.8333, 0.5, 0.1721], ["Ga", 0.0, 0.8333, 0.1721], ["Ga", 1.0, 0.3333, 0.1721], ["N", 0.0, 0.5, 0.1862], ["N", 0.1667, 0.8333, 0.1862], ["N", 0.0, 0.0, 0.1862], ["N", 0.1667, 0.3333, 0.1862], ["N", 0.3333, 0.6667, 0.1862], ["N", 0.3333, 0.1667, 0.1862], ["N", 0.5, 0.5, 0.1862], ["N", 0.6667, 0.8333, 0.1862], ["N", 0.5, 0.0, 0.1862], ["N", 0.6667, 0.3333, 0.1862], ["N", 0.8333, 0.6667, 0.1862], ["N", 0.8333, 0.1667, 0.1862], ["Ga", 0.0, 0.5, 0.2295], ["Ga", 0.1667, 0.8333, 0.2295], ["Ga", 0.0, 0.0, 0.2295], ["Ga", 0.1667, 0.3333, 0.2295], ["Ga", 0.3333, 0.6667, 0.2295], ["Ga", 0.3333, 0.1667, 0.2295], ["Ga", 0.5, 0.5, 0.2295], ["Ga", 0.6667, 0.8333, 0.2295], ["Ga", 0.5, 0.0, 0.2295], ["Ga", 0.6667, 0.3333, 0.2295], ["Ga", 0.8333, 0.6667, 0.2295], ["Ga", 0.8333, 0.1667, 0.2295], ["N", 0.1667, 0.6667, 0.2436], ["N", 0.3333, 1.0, 0.2436], ["N", 0.1667, 0.1667, 0.2436], ["N", 0.3333, 0.5, 0.2436], ["N", 0.5, 0.8333, 0.2436], ["N", 0.5, 0.3333, 0.2436], ["N", 0.6667, 0.6667, 0.2436], ["N", 0.8333, 1.0, 0.2436], ["N", 0.6667, 0.1667, 0.2436], ["N", 0.8333, 0.5, 0.2436], ["N", 0.0, 0.8333, 0.2436], ["N", 1.0, 0.3333, 0.2436], ["H", 0.3333, 1.0, 0.2661], ["H", 0.1667, 0.1667, 0.2661], ["H", 0.3333, 0.5, 0.2661], ["H", 0.5, 0.8333, 0.2661], ["H", 0.6667, 0.6667, 0.2661], ["H", 0.6667, 0.1667, 0.2661], ["H", 0.8333, 0.5, 0.2661], ["H", 0.0, 0.8333, 0.2661], ["H", 1.0, 0.3333, 0.2661], ["Ti", 0.7042, 0.7086, 0.6782], ["O", 0.3203, 0.8985, 0.7452], ["Ti", 0.1304, 0.0631, 0.8503], ["N", 0.7718, 0.4008, 0.8336], ["O", 0.8349, 0.782, 0.7091], ["O", 0.1453, 0.5289, 0.7585], ["Ti", 0.9901, 0.2658, 0.6831], ["Ti", 0.5713, 0.3317, 0.8256], ["O", 0.6764, 0.3381, 0.6584], ["O", 0.2815, 0.8985, 0.9139], ["O", 0.2998, 0.6598, 0.961], ["O", 0.9175, 0.2841, 0.7541], ["O", 0.7682, 0.9964, 0.7333], ["O", 0.2214, 0.3602, 0.9657], ["O", 0.6892, 0.7141, 0.7645], ["Al", 0.6256, 0.9704, 0.8491], ["O", 0.5055, 0.6524, 0.8112], ["O", 0.1628, 0.1032, 0.8089], ["Ti", 0.6552, 0.8102, 0.7388], ["O", 0.7238, 0.1379, 0.8618], ["O", 0.0316, 0.3294, 0.924], ["Al", 0.3501, 0.0154, 0.676], ["O", 0.4886, 0.2879, 0.8615], ["O", 0.8047, 0.6234, 0.6603], ["O", 0.2234, 0.6009, 0.9105], ["O", 0.0348, 0.6981, 0.9102], ["O", 0.2083, 0.4199, 0.8118], ["Al", 0.8281, 0.4839, 0.6745], ["Ti", 0.0469, 0.8907, 0.7916], ["Ti", 0.3301, 0.5198, 0.9364], ["O", 0.9235, 0.9916, 0.8434], ["Al", 0.3643, 0.0014, 0.8259], ["O", 0.6813, 0.9497, 0.813], ["O", 0.4054, 0.4842, 0.7611], ["Ti", 0.9579, 0.7831, 0.9323], ["Ti", 0.9402, 0.4613, 0.7355], ["O", 0.4891, 0.6485, 0.9137], ["O", 0.5635, 0.7008, 0.7056], ["Ti", 0.0207, 0.8281, 0.7131], ["O", 0.4928, 0.5572, 0.9614], ["O", 0.9192, 0.0788, 0.9028], ["O", 0.3087, 0.6515, 0.7165], ["Al", 0.5051, 0.6774, 0.8757], ["Ti", 0.2788, 0.2591, 0.7842], ["O", 0.9179, 0.2415, 0.8168], ["N", 0.8144, 0.1877, 0.6661], ["O", 0.3104, 0.724, 0.7957], ["O", 0.0371, 0.5402, 0.812], ["O", 0.5202, 0.5581, 0.6603], ["O", 0.1592, 0.7161, 0.8581], ["O", 0.7959, 0.3846, 0.7075], ["Al", 0.1991, 0.2134, 0.9459], ["O", 0.49, 0.1599, 0.8105], ["O", 0.322, 0.1481, 0.6588], ["O", 0.1224, 0.2698, 0.6576], ["O", 0.5081, 0.0391, 0.658], ["Ti", 0.2569, 0.4494, 0.7381], ["O", 0.0471, 0.3955, 0.869], ["Al", 0.1776, 0.5754, 0.8729], ["O", 0.8082, 0.7873, 0.9084], ["Ti", 0.3132, 0.7408, 0.7534], ["Ti", 0.4555, 0.3728, 0.8919], ["O", 0.0686, 0.437, 0.7029], ["O", 0.0236, 0.0575, 0.9564], ["O", 0.4871, 0.5158, 0.8633], ["N", 0.8189, 0.6741, 0.957], ["O", 0.4871, 0.1184, 0.7058], ["Al", 0.8397, 0.5393, 0.803], ["O", 0.9231, 0.7249, 0.807], ["Ti", 0.0593, 0.4033, 0.794], ["O", 0.3115, 0.4186, 0.7035], ["O", 0.4845, 0.212, 0.9153], ["N", 0.0345, 0.661, 0.7114], ["N", 0.0296, 0.9761, 0.6626], ["O", 0.3392, 0.6163, 0.8567], ["O", 0.1644, 0.2219, 0.8644], ["O", 0.7173, 0.3455, 0.9584], ["O", 0.6517, 0.8486, 0.8704], ["N", 0.2764, 0.3408, 0.9132], ["O", 0.6586, 0.4924, 0.7973], ["Al", 0.0836, 0.2739, 0.8924], ["O", 0.042, 0.8715, 0.7506], ["Al", 0.4036, 0.5829, 0.6855], ["Ti", 0.1495, 0.631, 0.6863], ["O", 0.4572, 0.9081, 0.8341], ["Al", 0.6553, 0.3473, 0.9226], ["Al", 0.5615, 0.5683, 0.7847], ["O", 0.614, 0.4794, 0.9131], ["Al", 0.5001, 0.8098, 0.8027], ["N", 0.7149, 0.8672, 0.9556], ["Al", 0.1713, 0.7167, 0.818], ["Al", 0.1656, 0.8541, 0.8823], ["Ti", 0.1536, 0.1225, 0.6804], ["Al", 0.3737, 0.5027, 0.8315], ["O", 0.147, 0.2799, 0.76], ["O", 0.412, 0.3752, 0.812], ["O", 0.3037, 0.6252, 0.6606], ["O", 0.041, 0.9208, 0.8822], ["Ti", 0.9375, 0.1313, 0.7474], ["O", 0.2225, 0.8332, 0.6633], ["O", 0.1197, 0.815, 0.9606], ["Ti", 0.6636, 0.6956, 0.9387], ["O", 0.2978, 0.1359, 0.9584], ["O", 0.9949, 0.5288, 0.6578], ["O", 0.2168, 0.0098, 0.7061], ["Ti", 0.8511, 0.3131, 0.8526], ["Al", 0.8611, 0.0415, 0.9414], ["Al", 0.3851, 0.0581, 0.9355], ["O", 0.7224, 0.8457, 0.6568], ["O", 0.9332, 0.0311, 0.7804], ["Al", 0.6442, 0.1859, 0.68], ["O", 0.3412, 0.18, 0.7589], ["N", 0.2001, 0.8856, 0.8049], ["Ti", 0.1829, 0.708, 0.9376], ["O", 0.4704, 0.0074, 0.9596], ["O", 0.508, 0.8109, 0.7613], ["O", 0.8764, 0.503, 0.7665], ["O", 0.8357, 0.1724, 0.9592], ["O", 0.0173, 0.5271, 0.9582], ["Al", 0.8653, 0.0575, 0.8134], ["Ti", 0.8989, 0.3538, 0.9387], ["Al", 0.8625, 0.9218, 0.8806], ["O", 0.2702, 0.0075, 0.8578], ["O", 0.0255, 0.1532, 0.7091], ["O", 0.8049, 0.3546, 0.905], ["Al", 0.3561, 0.0669, 0.7341]]}, "structure_after_r2scan": {"lattice_angstrom": [[9.567, 5.524, 0.0], [-9.567, 5.524, 0.0], [0.0, 0.0, 45.273]], "sites_fractional": [["Ga", 0.0027, 0.5021, 0.618], ["Ga", 0.1702, 0.8293, 0.6226], ["Ga", 0.0011, 0.9908, 0.6206], ["Ga", 0.1604, 0.3218, 0.6199], ["Ga", 0.3339, 0.6594, 0.6205], ["Ga", 0.3342, 0.1635, 0.6179], ["Ga", 0.504, 0.5035, 0.6211], ["Ga", 0.6748, 0.8342, 0.6188], ["Ga", 0.5005, 0.9962, 0.6173], ["Ga", 0.6647, 0.3275, 0.6178], ["Ga", 0.8315, 0.6597, 0.617], ["Ga", 0.8314, 0.1654, 0.6241], ["N", 0.1722, 0.6665, 0.6058], ["N", 0.3317, 0.9945, 0.605], ["N", 0.1664, 0.1612, 0.6048], ["N", 0.3305, 0.4912, 0.6067], ["N", 0.5019, 0.8273, 0.6067], ["N", 0.501, 0.3349, 0.6062], ["N", 0.6681, 0.6657, 0.6042], ["N", 0.8398, 0.0048, 0.6065], ["N", 0.6686, 0.163, 0.6049], ["N", 0.8325, 0.4935, 0.6042], ["N", 0.0023, 0.8237, 0.6057], ["N", 0.998, 0.3312, 0.6069], ["Ga", 0.1679, 0.6678, 0.5627], ["Ga", 0.3321, 0.9986, 0.5622], ["Ga", 0.1663, 0.1659, 0.5623], ["Ga", 0.3328, 0.4983, 0.5631], ["Ga", 0.5002, 0.8319, 0.5627], ["Ga", 0.5001, 0.3343, 0.5626], ["Ga", 0.6665, 0.6664, 0.5618], ["Ga", 0.8351, 0.0021, 0.5632], ["Ga", 0.6682, 0.1664, 0.5622], ["Ga", 0.8333, 0.4992, 0.5616], ["Ga", 0.0012, 0.8326, 0.5627], ["Ga", 0.9991, 0.3322, 0.5631], ["N", 0.0, 0.5, 0.5482], ["N", 0.1667, 0.8333, 0.5482], ["N", 0.0, 0.0, 0.5482], ["N", 0.1667, 0.3333, 0.5482], ["N", 0.3333, 0.6667, 0.5482], ["N", 0.3333, 0.1667, 0.5482], ["N", 0.5, 0.5, 0.5482], ["N", 0.6667, 0.8333, 0.5482], ["N", 0.5, 0.0, 0.5482], ["N", 0.6667, 0.3333, 0.5482], ["N", 0.8333, 0.6667, 0.5482], ["N", 0.8333, 0.1667, 0.5482], ["Ga", 0.0, 0.5, 0.505], ["Ga", 0.1667, 0.8333, 0.505], ["Ga", 0.0, 0.0, 0.505], ["Ga", 0.1667, 0.3333, 0.505], ["Ga", 0.3333, 0.6667, 0.505], ["Ga", 0.3333, 0.1667, 0.505], ["Ga", 0.5, 0.5, 0.505], ["Ga", 0.6667, 0.8333, 0.505], ["Ga", 0.5, 0.0, 0.505], ["Ga", 0.6667, 0.3333, 0.505], ["Ga", 0.8333, 0.6667, 0.505], ["Ga", 0.8333, 0.1667, 0.505], ["N", 0.1667, 0.6667, 0.4909], ["N", 0.3333, 1.0, 0.4909], ["N", 0.1667, 0.1667, 0.4909], ["N", 0.3333, 0.5, 0.4909], ["N", 0.5, 0.8333, 0.4909], ["N", 0.5, 0.3333, 0.4909], ["N", 0.6667, 0.6667, 0.4909], ["N", 0.8333, 1.0, 0.4909], ["N", 0.6667, 0.1667, 0.4909], ["N", 0.8333, 0.5, 0.4909], ["N", 0.0, 0.8333, 0.4909], ["N", 1.0, 0.3333, 0.4909], ["Ga", 0.1667, 0.6667, 0.4476], ["Ga", 0.3333, 1.0, 0.4476], ["Ga", 0.1667, 0.1667, 0.4476], ["Ga", 0.3333, 0.5, 0.4476], ["Ga", 0.5, 0.8333, 0.4476], ["Ga", 0.5, 0.3333, 0.4476], ["Ga", 0.6667, 0.6667, 0.4476], ["Ga", 0.8333, 1.0, 0.4476], ["Ga", 0.6667, 0.1667, 0.4476], ["Ga", 0.8333, 0.5, 0.4476], ["Ga", 0.0, 0.8333, 0.4476], ["Ga", 1.0, 0.3333, 0.4476], ["N", 0.0, 0.5, 0.4335], ["N", 0.1667, 0.8333, 0.4335], ["N", 0.0, 0.0, 0.4335], ["N", 0.1667, 0.3333, 0.4335], ["N", 0.3333, 0.6667, 0.4335], ["N", 0.3333, 0.1667, 0.4335], ["N", 0.5, 0.5, 0.4335], ["N", 0.6667, 0.8333, 0.4335], ["N", 0.5, 0.0, 0.4335], ["N", 0.6667, 0.3333, 0.4335], ["N", 0.8333, 0.6667, 0.4335], ["N", 0.8333, 0.1667, 0.4335], ["Ga", 0.0, 0.5, 0.3903], ["Ga", 0.1667, 0.8333, 0.3903], ["Ga", 0.0, 0.0, 0.3903], ["Ga", 0.1667, 0.3333, 0.3903], ["Ga", 0.3333, 0.6667, 0.3903], ["Ga", 0.3333, 0.1667, 0.3903], ["Ga", 0.5, 0.5, 0.3903], ["Ga", 0.6667, 0.8333, 0.3903], ["Ga", 0.5, 0.0, 0.3903], ["Ga", 0.6667, 0.3333, 0.3903], ["Ga", 0.8333, 0.6667, 0.3903], ["Ga", 0.8333, 0.1667, 0.3903], ["N", 0.1667, 0.6667, 0.3761], ["N", 0.3333, 1.0, 0.3761], ["N", 0.1667, 0.1667, 0.3761], ["N", 0.3333, 0.5, 0.3761], ["N", 0.5, 0.8333, 0.3761], ["N", 0.5, 0.3333, 0.3761], ["N", 0.6667, 0.6667, 0.3761], ["N", 0.8333, 1.0, 0.3761], ["N", 0.6667, 0.1667, 0.3761], ["N", 0.8333, 0.5, 0.3761], ["N", 0.0, 0.8333, 0.3761], ["N", 1.0, 0.3333, 0.3761], ["H", 0.3333, 1.0, 0.3536], ["H", 0.1667, 0.1667, 0.3536], ["H", 0.3333, 0.5, 0.3536], ["H", 0.5, 0.8333, 0.3536], ["H", 0.6667, 0.6667, 0.3536], ["H", 0.6667, 0.1667, 0.3536], ["H", 0.8333, 0.5, 0.3536], ["H", 0.0, 0.8333, 0.3536], ["H", 1.0, 0.3333, 0.3536], ["Ga", 0.0015, 0.5074, 0.9998], ["Ga", 0.1595, 0.8351, 0.0006], ["Ga", 0.0018, 0.009, 0.9997], ["Ga", 0.1699, 0.3412, 0.0042], ["Ga", 0.3325, 0.6709, 0.001], ["Ga", 0.3309, 0.1633, 0.9998], ["Ga", 0.4963, 0.5058, 0.0008], ["Ga", 0.6705, 0.8392, 0.9973], ["Ga", 0.4964, 0.0017, 0.9984], ["Ga", 0.6702, 0.3357, 0.9988], ["Ga", 0.8289, 0.6668, 0.9992], ["Ga", 0.8281, 0.1667, 0.0008], ["N", 0.1656, 0.6715, 0.0147], ["N", 0.3282, 0.9986, 0.0146], ["N", 0.1683, 0.1699, 0.0149], ["N", 0.3348, 0.5085, 0.0166], ["N", 0.5027, 0.8372, 0.0127], ["N", 0.4994, 0.3354, 0.0117], ["N", 0.6655, 0.6707, 0.0142], ["N", 0.8348, 0.0044, 0.0141], ["N", 0.663, 0.1671, 0.0143], ["N", 0.8342, 0.5037, 0.0141], ["N", 0.9944, 0.8384, 0.0136], ["N", 0.9975, 0.3369, 0.0137], ["Ga", 0.1665, 0.6672, 0.0575], ["Ga", 0.3329, 0.9995, 0.0573], ["Ga", 0.1668, 0.166, 0.0577], ["Ga", 0.3345, 0.502, 0.0586], ["Ga", 0.5013, 0.8343, 0.0564], ["Ga", 0.5002, 0.3336, 0.0564], ["Ga", 0.667, 0.668, 0.0569], ["Ga", 0.8333, 0.9999, 0.0571], ["Ga", 0.6656, 0.1664, 0.0571], ["Ga", 0.8334, 0.5007, 0.057], ["Ga", 0.9988, 0.8339, 0.057], ["Ga", 0.9988, 0.3338, 0.0573], ["N", 0.0, 0.5, 0.0715], ["N", 0.1667, 0.8333, 0.0715], ["N", 0.0, 0.0, 0.0715], ["N", 0.1667, 0.3333, 0.0715], ["N", 0.3333, 0.6667, 0.0715], ["N", 0.3333, 0.1667, 0.0715], ["N", 0.5, 0.5, 0.0715], ["N", 0.6667, 0.8333, 0.0715], ["N", 0.5, 0.0, 0.0715], ["N", 0.6667, 0.3333, 0.0715], ["N", 0.8333, 0.6667, 0.0715], ["N", 0.8333, 0.1667, 0.0715], ["Ga", 0.0, 0.5, 0.1147], ["Ga", 0.1667, 0.8333, 0.1147], ["Ga", 0.0, 0.0, 0.1147], ["Ga", 0.1667, 0.3333, 0.1147], ["Ga", 0.3333, 0.6667, 0.1147], ["Ga", 0.3333, 0.1667, 0.1147], ["Ga", 0.5, 0.5, 0.1147], ["Ga", 0.6667, 0.8333, 0.1147], ["Ga", 0.5, 0.0, 0.1147], ["Ga", 0.6667, 0.3333, 0.1147], ["Ga", 0.8333, 0.6667, 0.1147], ["Ga", 0.8333, 0.1667, 0.1147], ["N", 0.1667, 0.6667, 0.1289], ["N", 0.3333, 1.0, 0.1289], ["N", 0.1667, 0.1667, 0.1289], ["N", 0.3333, 0.5, 0.1289], ["N", 0.5, 0.8333, 0.1289], ["N", 0.5, 0.3333, 0.1289], ["N", 0.6667, 0.6667, 0.1289], ["N", 0.8333, 1.0, 0.1289], ["N", 0.6667, 0.1667, 0.1289], ["N", 0.8333, 0.5, 0.1289], ["N", 0.0, 0.8333, 0.1289], ["N", 1.0, 0.3333, 0.1289], ["Ga", 0.1667, 0.6667, 0.1721], ["Ga", 0.3333, 1.0, 0.1721], ["Ga", 0.1667, 0.1667, 0.1721], ["Ga", 0.3333, 0.5, 0.1721], ["Ga", 0.5, 0.8333, 0.1721], ["Ga", 0.5, 0.3333, 0.1721], ["Ga", 0.6667, 0.6667, 0.1721], ["Ga", 0.8333, 1.0, 0.1721], ["Ga", 0.6667, 0.1667, 0.1721], ["Ga", 0.8333, 0.5, 0.1721], ["Ga", 0.0, 0.8333, 0.1721], ["Ga", 1.0, 0.3333, 0.1721], ["N", 0.0, 0.5, 0.1862], ["N", 0.1667, 0.8333, 0.1862], ["N", 0.0, 0.0, 0.1862], ["N", 0.1667, 0.3333, 0.1862], ["N", 0.3333, 0.6667, 0.1862], ["N", 0.3333, 0.1667, 0.1862], ["N", 0.5, 0.5, 0.1862], ["N", 0.6667, 0.8333, 0.1862], ["N", 0.5, 0.0, 0.1862], ["N", 0.6667, 0.3333, 0.1862], ["N", 0.8333, 0.6667, 0.1862], ["N", 0.8333, 0.1667, 0.1862], ["Ga", 0.0, 0.5, 0.2295], ["Ga", 0.1667, 0.8333, 0.2295], ["Ga", 0.0, 0.0, 0.2295], ["Ga", 0.1667, 0.3333, 0.2295], ["Ga", 0.3333, 0.6667, 0.2295], ["Ga", 0.3333, 0.1667, 0.2295], ["Ga", 0.5, 0.5, 0.2295], ["Ga", 0.6667, 0.8333, 0.2295], ["Ga", 0.5, 0.0, 0.2295], ["Ga", 0.6667, 0.3333, 0.2295], ["Ga", 0.8333, 0.6667, 0.2295], ["Ga", 0.8333, 0.1667, 0.2295], ["N", 0.1667, 0.6667, 0.2436], ["N", 0.3333, 1.0, 0.2436], ["N", 0.1667, 0.1667, 0.2436], ["N", 0.3333, 0.5, 0.2436], ["N", 0.5, 0.8333, 0.2436], ["N", 0.5, 0.3333, 0.2436], ["N", 0.6667, 0.6667, 0.2436], ["N", 0.8333, 1.0, 0.2436], ["N", 0.6667, 0.1667, 0.2436], ["N", 0.8333, 0.5, 0.2436], ["N", 0.0, 0.8333, 0.2436], ["N", 1.0, 0.3333, 0.2436], ["H", 0.3333, 1.0, 0.2661], ["H", 0.1667, 0.1667, 0.2661], ["H", 0.3333, 0.5, 0.2661], ["H", 0.5, 0.8333, 0.2661], ["H", 0.6667, 0.6667, 0.2661], ["H", 0.6667, 0.1667, 0.2661], ["H", 0.8333, 0.5, 0.2661], ["H", 0.0, 0.8333, 0.2661], ["H", 1.0, 0.3333, 0.2661], ["Ti", 0.7175, 0.7073, 0.6794], ["O", 0.3371, 0.9063, 0.7455], ["Ti", 0.1339, 0.0467, 0.8492], ["N", 0.771, 0.3753, 0.8311], ["O", 0.8698, 0.7594, 0.7059], ["O", 0.1458, 0.5034, 0.7577], ["Ti", 0.977, 0.246, 0.6882], ["Ti", 0.5714, 0.3139, 0.8247], ["O", 0.6799, 0.3273, 0.6592], ["O", 0.273, 0.8847, 0.9146], ["O", 0.2958, 0.6488, 0.9604], ["O", 0.9124, 0.2483, 0.731], ["O", 0.7651, 0.9647, 0.7334], ["O", 0.2219, 0.3557, 0.9656], ["O", 0.6829, 0.6977, 0.7661], ["Al", 0.6287, 0.9521, 0.8467], ["O", 0.4924, 0.6352, 0.8103], ["O", 0.1625, 0.1031, 0.8085], ["Ti", 0.6331, 0.7882, 0.7423], ["O", 0.7415, 0.1212, 0.8577], ["O", 0.0248, 0.308, 0.9246], ["Al", 0.3513, 0.0101, 0.6759], ["O", 0.4953, 0.2781, 0.8608], ["O", 0.7928, 0.6117, 0.6572], ["O", 0.2128, 0.5868, 0.9089], ["O", 0.0265, 0.6809, 0.9102], ["O", 0.2153, 0.3912, 0.8111], ["Al", 0.8255, 0.4837, 0.6726], ["Ti", 0.0429, 0.8802, 0.7919], ["Ti", 0.3289, 0.5105, 0.936], ["O", 0.9214, 0.9667, 0.8408], ["Al", 0.3648, 0.9878, 0.8282], ["O", 0.6763, 0.9284, 0.8104], ["O", 0.4054, 0.4652, 0.7607], ["Ti", 0.9508, 0.7643, 0.9332], ["Ti", 0.957, 0.4513, 0.7332], ["O", 0.4872, 0.6419, 0.9135], ["O", 0.5752, 0.6842, 0.7072], ["Ti", 0.0519, 0.8229, 0.7148], ["O", 0.492, 0.5495, 0.9611], ["O", 0.9163, 0.0609, 0.902], ["O", 0.3204, 0.6366, 0.7168], ["Al", 0.5006, 0.6633, 0.8754], ["Ti", 0.2781, 0.254, 0.7843], ["O", 0.9205, 0.2181, 0.8103], ["N", 0.8135, 0.1804, 0.6671], ["O", 0.2816, 0.7182, 0.7933], ["O", 0.0562, 0.5083, 0.8188], ["O", 0.5261, 0.5571, 0.6604], ["O", 0.1495, 0.7047, 0.8576], ["O", 0.8232, 0.4439, 0.7097], ["Al", 0.1966, 0.2079, 0.9459], ["O", 0.488, 0.1409, 0.8107], ["O", 0.3311, 0.1467, 0.6585], ["O", 0.1122, 0.2588, 0.6597], ["O", 0.5034, 0.0228, 0.6573], ["Ti", 0.2627, 0.4375, 0.7374], ["O", 0.0436, 0.3734, 0.8685], ["Al", 0.1684, 0.5594, 0.8702], ["O", 0.8071, 0.7754, 0.9087], ["Ti", 0.2881, 0.73, 0.7508], ["Ti", 0.454, 0.3568, 0.8918], ["O", 0.0752, 0.4391, 0.6984], ["O", 0.0221, 0.057, 0.9571], ["O", 0.4847, 0.5021, 0.8636], ["N", 0.8094, 0.6575, 0.9574], ["O", 0.4962, 0.1172, 0.7049], ["Al", 0.8338, 0.5017, 0.7996], ["O", 0.9593, 0.6814, 0.8037], ["Ti", 0.0717, 0.3929, 0.7937], ["O", 0.3132, 0.4065, 0.7024], ["O", 0.4779, 0.1992, 0.9153], ["N", 0.0976, 0.6747, 0.7199], ["N", 0.0387, 0.9709, 0.6598], ["O", 0.3339, 0.5993, 0.8564], ["O", 0.1587, 0.1986, 0.8654], ["O", 0.711, 0.3348, 0.9598], ["O", 0.6515, 0.8311, 0.869], ["N", 0.2759, 0.3321, 0.913], ["O", 0.6651, 0.4764, 0.7947], ["Al", 0.0764, 0.2551, 0.8925], ["O", 0.0606, 0.8729, 0.7521], ["Al", 0.4123, 0.5772, 0.6864], ["Ti", 0.1647, 0.6291, 0.6853], ["O", 0.4553, 0.8905, 0.8338], ["Al", 0.6484, 0.3328, 0.9241], ["Al", 0.5561, 0.5465, 0.7858], ["O", 0.6089, 0.4642, 0.9132], ["Al", 0.4752, 0.7868, 0.8022], ["N", 0.7153, 0.8598, 0.9558], ["Al", 0.1309, 0.7007, 0.8167], ["Al", 0.1608, 0.8394, 0.8826], ["Ti", 0.1565, 0.1159, 0.6781], ["Al", 0.3733, 0.4867, 0.832], ["O", 0.1383, 0.2659, 0.7595], ["O", 0.4257, 0.3714, 0.8112], ["O", 0.3166, 0.6299, 0.6615], ["O", 0.0349, 0.9007, 0.8797], ["Ti", 0.9405, 0.1012, 0.7439], ["O", 0.2203, 0.8285, 0.6638], ["O", 0.1109, 0.8021, 0.9605], ["Ti", 0.6615, 0.6892, 0.9386], ["O", 0.2934, 0.1277, 0.9585], ["O", 0.9987, 0.545, 0.6583], ["O", 0.2275, 0.0076, 0.7059], ["Ti", 0.8653, 0.2929, 0.8453], ["Al", 0.8599, 0.0333, 0.9408], ["Al", 0.3769, 0.0452, 0.9357], ["O", 0.7261, 0.8412, 0.658], ["O", 0.9348, 0.0027, 0.7787], ["Al", 0.6378, 0.1656, 0.6777], ["O", 0.3453, 0.1788, 0.7586], ["N", 0.1941, 0.8918, 0.8088], ["Ti", 0.1737, 0.6888, 0.9366], ["O", 0.4656, 0.999, 0.9598], ["O", 0.4873, 0.7889, 0.7621], ["O", 0.8932, 0.438, 0.7702], ["O", 0.8259, 0.1576, 0.9594], ["O", 0.0135, 0.5148, 0.9581], ["Al", 0.861, 0.0299, 0.8105], ["Ti", 0.8932, 0.3383, 0.939], ["Al", 0.8619, 0.9049, 0.8794], ["O", 0.2766, 0.9998, 0.8604], ["O", 0.027, 0.1155, 0.7087], ["O", 0.7959, 0.337, 0.9073], ["Al", 0.3684, 0.0711, 0.7338]]}, "definitions": "The barrier for holes is the channel's valence edge less the insulator's, and that for electrons is the insulator's conduction edge less the channel's. By our own rule, the glass's valence edge passes over one filled level for every 20 anions, which in oxides usually puts it 0.2 to 0.7 eV under the highest, and with nitrogen can put it further. Its conduction edge passes over up to as many empty levels that are spread over fewer than ten atoms.", "run_times": ["r²SCAN and HSE06 on the channel's crystal (4 atoms): 11 s on 16 vCPUs (Intel Xeon).", "melt, quench and vibrations of the glass with PET-MAD, 6 runs (112 atoms): 2,227 to 2,305 s each on 4 vCPUs (AMD EPYC).", "r²SCAN relaxation of the glass in the DFT code, 6 runs (112 atoms): 220 to 938 s each on 16 vCPUs (AMD EPYC).", "levels of the glass in the DFT code, once with HSE06 and twice with dielectric-dependent PBE0, 6 runs (112 atoms): 280 to 652 s each on 16 vCPUs (AMD EPYC).", "melt and quench of the insulator on the channel with PET-MAD, 10 runs (294 atoms): 1,378 to 2,989 s each on 16 vCPUs (AMD EPYC).", "r²SCAN relaxation of the stack in the DFT code, 10 runs (384 atoms): 382 to 1,257 s each on 16 vCPUs (AMD EPYC, Intel Xeon)."]}